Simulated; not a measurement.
{"formula": "Hf2V3Co", "space_group": "R-3m", "property": "relaxed structure and formation energy", "method": {"name": "r²SCAN", "program": "dft", "known_error": "On alloys and other crystals with few anions or none in our tests, it missed measured formation enthalpies by 0.05 eV per atom and volumes by 1.5% on average. Its competing phases and elements may have used any of our builds. Put on one zero, their energies agreed within 0.13 meV per atom in nine of ten, but about one magnetic run in fifty ended in another state."}, "notes": ["A learned potential took the relaxation's first steps, and DFT finished it. No distortion of lower symmetry was looked for, except any that an order of spins or orbitals brings, so the crystal may be unstable against one.", "The values with spin–orbit coupling rest on a further run, with no atom moved. All the others leave it out.", "The hull is built from a list of measured and predicted phases of these elements, in the same method. Most of those were relaxed by a learned potential and then loosely by DFT, which in a few left the potential's cell as it was.", "In our tests the cohesive energies of 22 transition metals missed by 0.4 eV per atom on average, and a compound carries its elements' errors in proportion.", "The states at the Fermi level are averaged over about 0.1 eV.", "The formation energy is relative to hcp Hf, bcc V and ferromagnetic fcc Co (lower in r²SCAN than its usual form).", "Our list of phases has no other structure of this formula, so none was compared.", "r²SCAN puts the magnetic metals Cr, Fe and Co too low in energy beside many of their compounds, so one that has been made can seem unstable, most of all where that element is among its competing phases. In our tests, the formation energies of CoSb, Co₂P, Zr₂Co, HfCo₂, FeGe, FeSi and Cr₃Si lay about 0.1 to 0.2 eV per atom above measured ones, but those of Pt's alloys with Cr or Fe (CrPt₃, FePt, FePt₃ and Fe₃Pt) lay about as far below."], "values": {"formation_energy_eV_per_atom": -0.152, "energy_above_hull_meV_per_atom": 0, "cohesive_energy_eV_per_atom": 5.4, "band_gap_eV": 0.0, "states_at_fermi_level_per_eV_per_atom": 0.5, "unenhanced_sommerfeld_coefficient_mJ_per_K2_per_mol_of_atoms": 1.17, "density_g_per_cm3": 10.2, "volume_Å3_per_atom": 15.43, "magnetic_order": "none", "list_of_orders": [{"order": "parallel spins (0.4 μB on Co)", "energy_meV_per_magnetic_atom": 0}, {"order": "no moments", "energy_meV_per_magnetic_atom": 0.9}], "formation_energy_with_spin_orbit_eV_per_atom": -0.157, "band_gap_with_spin_orbit_eV": 0.0, "states_at_fermi_level_with_spin_orbit_per_eV_per_atom": 0.52, "dimensions_of_bonding": 3, "is_polar": false, "nearest_neighbours_Å": {"V–Co": 2.53, "Hf–V": 2.96}, "neighbours": {"Hf": "9 V (3 at 2.96 and 6 at 2.98 Å), 3 Co at 2.99 Å and 4 Hf (1 at 3.10 and 3 at 3.11 Å)", "V": "2 Co at 2.53 Å, 4 V at 2.55 Å and 6 Hf (2 at 2.96 and 4 at 2.98 Å) [icosahedron]", "Co": "6 V at 2.53 Å and 6 Hf at 2.99 Å [icosahedron]"}, "lowest_mixture_of_other_formulas": [{"formula": "V", "share_of_atoms": 0.5}, {"formula": "HfCo", "space_group": "Pm-3m", "share_of_atoms": 0.333, "formation_energy_eV_per_atom": -0.412, "structure_is_from": "the Materials Project"}, {"formula": "Hf", "share_of_atoms": 0.167}], "energy_above_that_mixture_meV_per_atom": -15}, "structure": {"cell": {"a": 5.096, "c": 12.352}, "sites": [["Hf", "6c", 0, 0, 0.3744], ["V", "9d", 0.5, 0, 0.5], ["Co", "3a", 0, 0, 0]], "relaxed_in": "r²SCAN", "before_relaxation": {"source": "a calculated one from the Alexandria database", "space_group": "R-3m", "cell": {"a": 5.105, "c": 12.483}, "sites": [["Hf", "6c", 0, 0, 0.3743], ["V", "9d", 0.5, 0, 0.5], ["Co", "3a", 0, 0, 0]]}}, "notes_on_the_results": {"notes": ["The relaxed crystal is itself among the listed phases, one from Alexandria.", "This is the lowest state found from ten collinear starts. The list's distances and energies, per Co, are from rougher runs with fewer k-points, on the structure relaxed from parallel spins. With the two compared states relaxed and with the full k-points, this state lies 0.5 meV per Co below the state whose large Co spins are parallel."]}, "run_times": {"relaxation_and_ground_state": ["The learned potential PET-OMat, first guess at the structure, which DFT may not use (6 atoms): 9 s on 4 vCPUs (AMD EPYC).", "r²SCAN single point, 17 runs: from 3 s (6 atoms, 7×7×7 k-mesh, light settings) to 1.8 min (12 atoms, 242 k-points, spin-polarised, light settings) on 4 vCPUs, summing to 6.5 min.", "r²SCAN single point (12 atoms, 216 k-points, spin-polarised, light settings): 21 s on 16 vCPUs (Intel Xeon).", "r²SCAN relaxation, 2 runs (6 atoms, 5 steps): 16 s (1,024 k-points) and 21 s (432 k-points, spin-polarised) on 4 vCPUs (Intel Xeon 6975P-C).", "r²SCAN single point (12 atoms, 256 k-points, spin-polarised, light settings): 51 s on one H100 GPU.", "r²SCAN single point, 2 runs (12 atoms, 216 k-points, spin-polarised, light settings): 6.3 to 12 min each on 4 vCPUs (Intel Xeon Platinum 8488C).", "r²SCAN single point (12 atoms, 256 k-points, spin-polarised, light settings): 44 s on 16 vCPUs (AMD EPYC).", "r²SCAN single point with band energies (6 atoms, 8×8×8 k-mesh, bands at 247 k-points): 14 s on 4 vCPUs (AMD EPYC 9R45).", "r²SCAN single point with density of states (6 atoms, 6×6×6 k-mesh, 12×12×12 k-mesh for the density of states): 8 s on 4 vCPUs (Intel Xeon 6975P-C).", "r²SCAN+SOC single point with density of states (6 atoms, 6×6×6 k-mesh, 12×12×12 k-mesh for the density of states): 25 s on 4 vCPUs (AMD EPYC 9R45).", "Together these used 2.1 vCPU-hours and 51 s of an H100."]}}